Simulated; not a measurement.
{"formula": "Cs2RbAsO4", "space_group": "Imm2", "property": "spin–orbit splittings at the band edges", "method": {"name": "r²SCAN with spin–orbit coupling", "program": "dft", "known_error": "In our tests on 11 semiconductors with no atom heavier than tellurium, r²SCAN's split-off energies were typically 5% under the measured ones (in Carrier and Wei, arXiv:cond-mat/0403409), while its gaps are usually too narrow, and its spin splittings have had only one test against measurement (Sakano et al., arXiv:1205.3005)."}, "notes": ["The bands, and so the gap, were made self-consistent with spin–orbit coupling, with no atom moved.", "Coordinates of k are in the reciprocal axes of the conventional cell.", "The remaining notes are on the crystal's structure and ground state.", "The gap in r²SCAN is typically 20 to 30% too narrow, by our tests."], "values": {"r²SCAN_gap_without_the_coupling_eV": 3.79, "r²SCAN_gap_with_the_coupling_eV": 3.78, "valence_top_at": "near k = (0.08, 0, 0)", "conduction_bottom_at": "Γ", "valence_spin_splitting_meV": 10, "valence_spin_splitting_coefficient_α_eV_Å": 0.07, "conduction_spin_splitting_meV": 0, "conduction_spin_splitting_coefficient_α_eV_Å": "under 0.05"}, "structure": {"cell": {"a": 6.44, "b": 8.584, "c": 6.741}, "sites": [["Cs", "4d", 0, 0.2431, 0], ["Rb", "2a", 0, 0, 0.5183], ["As", "2b", 0, 0.5, 0.4437], ["O", "4c", 0.2862, 0, 0.7957], ["O", "4d", 0, 0.3359, 0.5846]], "relaxed_in": "r²SCAN", "starting_structure": "a calculated one from the Open Quantum Materials Database"}, "ground_state": {"method": "r²SCAN", "program": "dft", "energy_above_hull_meV_per_atom": 38, "magnetic_order": "none"}, "notes_on_the_results": {"notes": ["Without the coupling, neither edge is a threefold level that lies clear of the other bands, so no split-off energy is given.", "Spins at the valence edge: the band's two branches lie 10 meV apart. The edge lies 0.081 Å⁻¹ from Γ, where time reversal makes them meet, and 3.4 meV higher than the band there. Near Γ they part by 2αk, with a linear coefficient α of 0.07 eV Å along [1 0 0] and next to nothing across it. The spins keep mostly to one axis, along [0 1 0]. Their component along it makes up 100% of their squared length, with each direction of k weighted by its splitting squared. But the spin–orbit field that splits the branches keeps less to one axis than the spins do, since they follow it more fully along some axes than along others. The field's share, which is the largest α² over the sum of α² along α's three principal axes, is 95%, and counts as the overall share. Rashba's pattern makes up 46% of the spins' squared length, with the same weights.", "Spins at the conduction edge: the band's two branches lie within 1 meV of each other. Near Γ they have no splitting that is linear in k, or one with a coefficient under 0.05 eV Å. The fit gives about 0.026, which is too small to be resolved here."]}, "run_times": {"this_property": ["r²SCAN+SOC single point with band energies (8 atoms, 4×4×4 k-mesh, with a search for the band edges over many further k-points): 28 s on 16 vCPUs (Intel Xeon)."]}}